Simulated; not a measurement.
{"formula": "CaHf2Pt2", "space_group": "I4/mmm", "property": "electric field gradients and quadrupole couplings", "method": {"name": "r²SCAN", "program": "dft", "known_error": "These runs use's own PAW data, which differ from the ground state's."}, "notes": ["The gradients are for atoms at rest. Vzz is the tensor's principal value of largest size. A coupling is the size of eQVzz/h, for the isotope's tabulated quadrupole moment Q (Stone, IAEA, INDC(NDS)-0833, 2021).", "Spin–orbit coupling is left out, which can move the gradients at and beside Hf and Pt. In our tests it moved some heavy elements' by next to nothing, and Bi's in Bi₂Se₃ by over half.", "We haven't compared a gradient at Pt with measurement, so the known error doesn't cover it."], "caution": "Some of these results are doubtful; see the notes after them.", "structure": {"cell": {"a": 4.581, "c": 10.774}, "sites": [["Ca", "2a", 0, 0, 0], ["Hf", "4d", 0, 0.5, 0.25], ["Pt", "4e", 0, 0, 0.3778]], "relaxed_in": "r²SCAN", "starting_structure": "a calculated one from the Alexandria database"}, "values": {"sites": {"Ca": {"Vzz_1e21_V_per_m2": 1.45, "asymmetry": 0.0, "isotope": "43Ca", "quadrupole_coupling_size_MHz": 1.43, "highest_NQR_line_MHz": 0.306}, "Hf": {"Vzz_1e21_V_per_m2": 20.5, "asymmetry": 0.0, "isotope": "177Hf", "quadrupole_coupling_size_MHz": 1672, "highest_NQR_line_MHz": 358}, "Pt": {"Vzz_1e21_V_per_m2": -19.8, "asymmetry": 0.0, "Vzz_axis": "along c (towards a neighbouring Pt)"}}}, "ground_state": {"method": "r²SCAN", "program": "dft", "energy_above_hull_meV_per_atom": 50, "magnetic_order": "none"}, "notes_on_the_results": {"notes": ["By Löwdin's projections in the DFT code, Pt's d orbitals hold 8.83 electrons, and dxy + dx²−y² − (dxz + dyz)/2 − dz² is 0.00, with z along the axis of Vzz. These counts move charge from anions to cations, so they compare only between sites with like neighbours, and to about 0.03 electron. A positive imbalance makes Vzz more positive, but uneven p orbitals, which aren't counted, often outweigh it.", "The gradient at Pt is what is left of large parts that cancel.", "At Ca and Hf, a coarser mesh of k-points may change the gradient by up to a quarter, or by 0.04 × 10²¹ V/m² where it is small."]}, "run_times": {"this_property": ["r²SCAN single point with electric field gradients (5 atoms, 3,888 k-points): 82 s on 4 vCPUs (Intel Xeon).", "r²SCAN single point with electric field gradients on a coarser k-mesh as a check (5 atoms, 1,600 k-points): 58 s on 4 vCPUs (Intel Xeon).", "r²SCAN single point (5 atoms, 864 k-points): 18 s on 4 vCPUs (Intel Xeon).", "Together these used 11 vCPU-minutes."]}}